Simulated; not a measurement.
{"formula": "MnRhSi", "space_group": "Ima2", "property": "relaxed structure and formation energy", "method": {"name": "r²SCAN", "program": "dft", "known_error": "On magnetic metals in our tests, it missed measured formation enthalpies by 0.08 eV per atom and volumes by 2% on average. Its competing phases and elements may have used any of our builds. Put on one zero, their energies agreed within 0.13 meV per atom in nine of ten, but about one magnetic run in fifty ended in another state."}, "notes": ["A learned potential took the relaxation's first steps, and DFT finished it. No distortion of lower symmetry was looked for, except any that an order of spins or orbitals brings, so the crystal may be unstable against one.", "The hull is built from a list of measured and predicted phases of these elements, in the same method. Most of those were relaxed by a learned potential and then loosely by DFT, which in a few left the potential's cell as it was.", "In our tests the cohesive energies of 22 transition metals missed by 0.4 eV per atom on average, and a compound carries its elements' errors in proportion.", "The states at the Fermi level are averaged over about 0.1 eV.", "A label such as Mn1 counts that element's sites, in the structure's order.", "The formation energy is relative to antiferromagnetic δ-Mn (lower in r²SCAN than its usual form), fcc Rh and diamond Si.", "r²SCAN can give a metal moments that are too large, or that the real one lacks, and can choose the wrong order.", "r²SCAN's large moments on Mn made several metals' volumes over 5% too large in our tests."], "caution": "Some of these results are doubtful; see the notes after them.", "structure": {"cell": {"a": 7.03, "b": 11.013, "c": 6.389}, "sites": [["Mn", "4b", 0.25, 0.009, 0], ["Mn", "4b", 0.25, 0.2122, 0.3803], ["Mn", "4b", 0.25, 0.6955, 0.8912], ["Rh", "4a", 0, 0, 0.3356], ["Rh", "8c", 0.0219, 0.6289, 0.2231], ["Si", "4b", 0.25, 0.0176, 0.5948], ["Si", "8c", 0.0069, 0.6667, 0.5925]], "relaxed_in": "r²SCAN", "before_relaxation": {"source": "a guess, made by putting other elements into another crystal's structure, and relaxing or resizing it with learned potentials", "space_group": "Ima2", "cell": {"a": 7.011, "b": 10.995, "c": 6.392}, "sites": [["Mn", "4b", 0.25, 0.0084, 0], ["Mn", "4b", 0.25, 0.2135, 0.3768], ["Mn", "4b", 0.25, 0.6945, 0.8908], ["Rh", "4a", 0, 0, 0.3347], ["Rh", "8c", 0.0244, 0.629, 0.223], ["Si", "4b", 0.25, 0.02, 0.5937], ["Si", "8c", 0.0063, 0.6667, 0.5917]]}}, "values": {"formation_energy_eV_per_atom": -0.721, "energy_above_hull_meV_per_atom": 0, "cohesive_energy_eV_per_atom": 5.17, "band_gap_eV": 0.0, "states_at_fermi_level_per_eV_per_atom": 0.29, "unenhanced_sommerfeld_coefficient_mJ_per_K2_per_mol_of_atoms": 0.69, "density_g_per_cm3": 7.49, "volume_Å3_per_atom": 13.74, "magnetic_order": "ferromagnetic", "kind_of_order_is_decided_in_this_method": true, "net_moment_μB_per_formula_unit": 3.94, "dimensions_of_bonding": 3, "is_polar": true, "nearest_neighbours_Å": {"Rh–Si": 2.4, "Mn–Si": 2.54}, "neighbours": {"Mn1 and Mn2": "5 Si at 2.54 to 2.65 Å, 6 Rh at 2.77 to 3.05 Å and 1 Mn at 3.16 Å", "Mn3": "5 Si (2 at 2.58, 2 at 2.62 and 1 at 2.68 Å) and 6 Rh (2 at 2.73, 2 at 2.76 and 2 at 2.80 Å)", "Rh1 and Rh2": "4 Si at 2.40 to 2.42 Å, 6 Mn at 2.73 to 3.05 Å and 2 Rh at 2.85 to 2.86 Å", "Si1": "6 Rh (2 at 2.41 and 4 at 2.42 Å) and 3 Mn (1 at 2.54, 1 at 2.59 and 1 at 2.68 Å)", "Si2": "3 Rh (2 at 2.40 and 1 at 2.41 Å) and 6 Mn at 2.57 to 2.65 Å"}, "shortest_distances_of_other_pairs_Å": {"Si–Si": 3.42}, "lowest_mixture_of_other_formulas": [{"formula": "Rh2MnSi", "space_group": "Fm-3m", "share_of_atoms": 0.5, "formation_energy_eV_per_atom": -0.743, "structure_is_from": "the Materials Project"}, {"formula": "Mn5Si3", "space_group": "P6_3/mcm", "share_of_atoms": 0.333, "formation_energy_eV_per_atom": -0.378, "structure_is_from": "the Materials Project"}, {"formula": "RhSi", "space_group": "Pnma", "share_of_atoms": 0.167, "formation_energy_eV_per_atom": -0.846, "structure_is_from": "the Materials Project"}], "energy_above_that_mixture_meV_per_atom": -82}, "notes_on_the_results": {"notes": ["Another structure of this formula, one from the Materials Project in space group Pnma, lies 3 meV per atom below the crystal, which counts as a tie, and has nearly the same volume.", "The relaxed crystal is itself among the listed phases, one built by analogy with a form of MnRhGe.", "Its electrons could fill whole bands, but these overlap the next by at least 0.95 eV."]}, "run_times": {"relaxation_and_ground_state": ["The learned potential PET-OMat, first guess at the structure, which DFT may not use (18 atoms): 7 s on 4 vCPUs (AMD EPYC).", "r²SCAN single point (18 atoms, 48 k-points, spin-polarised): 31 s on 4 vCPUs (Intel Xeon).", "r²SCAN single point, 32 runs (spin-polarised): from 15 s (36 atoms, 24 k-points) to 2.5 min (72 atoms, 40 k-points, light settings) on 16 vCPUs, summing to 24 min.", "r²SCAN relaxation, 9 runs (spin-polarised): from 63 s (18 atoms, 180 k-points, 6 steps) to 4.1 min (36 atoms, 196 k-points, 4 steps) on 16 vCPUs (Intel Xeon), summing to 20 min.", "r²SCAN single point with band energies (18 atoms, 384 k-points, bands at 169 k-points, spin-polarised): 2.4 min on 16 vCPUs (Intel Xeon).", "Together these used 13 vCPU-hours."]}}